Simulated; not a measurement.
{"material": "AlN with Er on 4.17% of the cation sites, stress-free", "wanted": "its permittivity, stiffness and piezoelectric constants", "series": ["AlN with 2 X on cation sites, in a cell of 48 formula units, stress-free: the element X changes", "AlN with n Er on cation sites, in a cell of 48 formula units, stress-free: the number n changes"], "method": "Plane-wave PAW DFT in our DFT code, at 0 K, in a neutral periodic cell of 48 formula units, Al46Er2N48, with a smooth cutoff centred at 570 eV (510 in HSE06). Structures were searched with the learned potential PET-MAD, and relaxed on the forces of r²SCAN+rVV10. The cations are in one fixed quasi-random arrangement. The cell's a and c are relaxed, and it keeps its hexagonal shape. The 4f shell of Er is held in the core. Values in r²SCAN, PBEsol, LDA and HSE06 are each relaxed again in that functional, on its own lattice. Gaps are between the last filled and the first empty level on four k-points that include Γ, after a search for lower electronic states. Optical permittivities and Born charges are by perturbation theory, on k-points that our DFT code refines. The ions' harmonic response, the stiffness and the Berry phases are by finite differences on the k-point (¼, ¼, ¼), and in HSE06 on those four points.", "definitions": "Permittivities are relative and at fixed strain, stiffnesses are at fixed field, and piezoelectric constants are the proper ones. All are those of one domain, with no part from moving walls, hopping defects or a change of phase. Axis 3 is c, from a cation to the anion that it bonds along c, and the tensors are averaged about it. d33f = e33/C33 and e31f = e31 − e33·C13/C33 are a clamped film's, kt² = e33²/(e33² + ε₀·ε33·C33), and the sound speed is the longitudinal one at open circuit. The effective polar frequency is that at which one vibration with all the Born charges' strength would give the ions' part of the permittivity. The shifts are means along axis 3, for a field or a strain along it, and linearity is tested only there. Coordinations are Hoppe's effective ones.", "known_errors": ["Mean errors of r²SCAN+rVV10 against measurements at room temperature, with marks that were set beforehand: undoped wurtzites' stiffness, 5% on 15 values (mark 10%); undoped wurtzites' piezoelectric constants, 17% on 6 values (mark 20%); undoped wurtzites' static permittivity, 8% on 5 values (mark 15%); AlScN's stiffness, 5% on 14 values (mark 10%) and 8% on 6 changes with doping (mark 50%); AlScN's piezoelectric constants e, 10% on 11 values (mark 20%) and 22% on 2 changes with doping (mark 50%); AlScN's piezoelectric constants d, 13% on 7 values (mark 30%); d33 in wurtzite alloys other than AlScN, 57% on 4 values (mark 30%), which misses; their gain in d33, 37% on 6 changes with doping (mark 50%); AlN alloys' coupling, 36% on 7 values (mark 30%) and 65% on 2 changes with doping (mark 50%), which misses; AlN alloys' sound speed, 6% on 5 values (mark 7%) and 20% on 3 changes with doping (mark 50%); AlN alloys' static permittivity, 19% on 8 values (mark 20%); wurtzites' optical permittivity, 12% on 11 values (mark 10%) and 37% on 5 changes with doping (mark 50%), which misses.", "For AlN and its alloys alone, the sizes were off by these amounts: static permittivity −35 to +15% (9 values); constants e −13 to +24% (14 values); constants d −22 to +28% (9 values); coupling −4 to +94% (7 values); stiffness −16 to +14% (19 values); optical permittivity −6 to −3% (3 values).", "Most alloys' measured values are films' or resonators', and laboratories differ by up to about half, so that error may not all be the method's. Strained films, GaN's piezoelectric constants and hosts other than AlN, GaN and ZnO weren't checked against measurements.", "Against denser k-meshes, in three alloys, the semilocal permittivities, stiffnesses and e33 moved by 0.2% at most, and the shears' e by under 2%.", "In 8 polar cells VASP, along our DFT code's patterns of shifts, differed on average by 12.6% in the ions' part of ε33, 1.2% in e33 and 0.3% in C33.", "In 12 nitride alloys, the standard deviation between two or three quasi-random arrangements was 0 to 8% in e33, 1 to 12% in d33f and 0 to 5% in ε33."], "phases": {"wurtzite": {"static_permittivity_33": {"r²SCAN+rVV10": 9.55, "r²SCAN": 9.58, "PBEsol": 10.21, "LDA": 9.95, "HSE06": 9.55}, "static_permittivity_11": {"r²SCAN+rVV10": 8.05, "r²SCAN": 8.07, "PBEsol": 8.55, "LDA": 8.36, "HSE06": 8.0}, "optical_permittivity_33": {"r²SCAN+rVV10": 4.5, "r²SCAN": 4.48, "PBEsol": 4.91, "LDA": 4.81, "HSE06": 4.41}, "optical_permittivity_11": {"r²SCAN+rVV10": 4.32, "r²SCAN": 4.31, "PBEsol": 4.69, "LDA": 4.6, "HSE06": 4.24}, "e33_C_per_m2": {"r²SCAN+rVV10": 1.57, "r²SCAN": 1.53, "PBEsol": 1.65, "LDA": 1.72, "HSE06": 1.6}, "e31_C_per_m2": {"r²SCAN+rVV10": -0.62, "r²SCAN": -0.6, "PBEsol": -0.65, "LDA": -0.68, "HSE06": -0.62}, "e15_C_per_m2": {"r²SCAN+rVV10": -0.33, "r²SCAN": -0.32, "PBEsol": -0.36, "LDA": -0.38, "HSE06": -0.34}, "d33_pm_per_V": {"r²SCAN+rVV10": 6.0, "r²SCAN": 5.7, "PBEsol": 7.0, "LDA": 7.0, "HSE06": 6.2}, "d31_pm_per_V": {"r²SCAN+rVV10": -2.5, "r²SCAN": -2.4, "PBEsol": -2.9, "LDA": -2.9, "HSE06": -2.5}, "d15_pm_per_V": {"r²SCAN+rVV10": -2.9, "r²SCAN": -2.8, "PBEsol": -3.4, "LDA": -3.5, "HSE06": -2.9}, "d33f_pm_per_V": {"r²SCAN+rVV10": 4.41, "r²SCAN": 4.28, "PBEsol": 5.04, "LDA": 5.0, "HSE06": 4.53}, "e31f_C_per_m2": {"r²SCAN+rVV10": -1.11, "r²SCAN": -1.07, "PBEsol": -1.22, "LDA": -1.27, "HSE06": -1.14}, "thickness_coupling_kt2_percent": {"r²SCAN+rVV10": 7.6, "r²SCAN": 7.2, "PBEsol": 8.4, "LDA": 8.9, "HSE06": 7.9}, "C33_GPa": {"r²SCAN+rVV10": 357, "r²SCAN": 356, "PBEsol": 328, "LDA": 343, "HSE06": 353}, "C11_GPa": {"r²SCAN+rVV10": 384, "r²SCAN": 383, "PBEsol": 356, "LDA": 373, "HSE06": 382}, "C12_GPa": {"r²SCAN+rVV10": 140, "r²SCAN": 137, "PBEsol": 135, "LDA": 143, "HSE06": 140}, "C13_GPa": {"r²SCAN+rVV10": 112, "r²SCAN": 110, "PBEsol": 112, "LDA": 118, "HSE06": 114}, "C44_GPa": {"r²SCAN+rVV10": 115, "r²SCAN": 115, "PBEsol": 104, "LDA": 109, "HSE06": 115}, "sound_speed_along_c_km_per_s": {"r²SCAN+rVV10": 10.27, "r²SCAN": 10.26, "PBEsol": 9.92, "LDA": 10.05, "HSE06": 10.23}, "gap_eV": {"r²SCAN+rVV10": 4.67, "r²SCAN": 4.68, "PBEsol": 3.93, "LDA": 4.21, "HSE06": 5.42}, "lattice_constants_A": {"r²SCAN+rVV10": [3.131, 5.001], "r²SCAN": [3.135, 5.008], "PBEsol": [3.14, 5.009], "LDA": [3.115, 4.969], "HSE06": [3.133, 4.997]}, "what_explains_them_in_r²SCAN+rVV10": {"c_over_a": 1.597, "mean_u": 0.3825, "least_and_most_buckling_of_a_column_A": [0.42, 0.63], "volume_per_cation_site_A3": 21.24, "density_g_per_cm3": 3.662, "by_element": {"Al": {"coordination": 4.0, "bond_A": 1.894, "bader_charge_e": 2.5, "born_charge_11_33_e": [2.54, 2.69], "shift_against_N_pm_per_MV_per_cm": 0.21, "shift_against_N_pm_per_percent_of_strain": 0.91}, "Er": {"coordination": 4.0, "bond_A": 2.162, "bader_charge_e": 1.9, "born_charge_11_33_e": [2.99, 3.18], "shift_against_N_pm_per_MV_per_cm": 0.31, "shift_against_N_pm_per_percent_of_strain": 2.57}, "N": {"coordination": 3.9, "bond_A": 1.897, "bader_charge_e": -2.47, "born_charge_11_33_e": [-2.56, -2.71]}}, "effective_polar_frequency_11_33_per_cm": [661, 601], "ions'_part_of_the_permittivity_33": {"linear": 5.05, "between fields of ±1 MV/cm": 5.05}, "with_the_ions_clamped": {"e33_C_per_m2": -0.45, "C33_GPa": 456}, "ions'_part_of_e33_C_per_m2": {"linear": 2.02, "between strains of ±0.5%": 2.02}}}}, "changes": {"from": "AlN, stress-free", "the wurtzite phase's static permittivity along c": {"r²SCAN+rVV10": 0.4, "r²SCAN": 0.41, "PBEsol": 0.42, "LDA": 0.42, "HSE06": 0.4, "methods_agree_on_the_sign": "yes"}, "the wurtzite phase's e33, in C/m²": {"r²SCAN+rVV10": 0.06, "r²SCAN": 0.07, "PBEsol": 0.06, "LDA": 0.08, "HSE06": 0.07, "methods_agree_on_the_sign": "yes"}, "the wurtzite phase's d33 with its plane clamped, in pm/V": {"r²SCAN+rVV10": 0.49, "r²SCAN": 0.47, "PBEsol": 0.56, "LDA": 0.57, "HSE06": 0.51, "methods_agree_on_the_sign": "yes"}, "the wurtzite phase's thickness coupling kt², in %": {"r²SCAN+rVV10": 0.8, "r²SCAN": 0.8, "PBEsol": 0.8, "LDA": 1.0, "HSE06": 0.8, "methods_agree_on_the_sign": "yes"}, "the wurtzite phase's C33, in GPa": {"r²SCAN+rVV10": -27, "r²SCAN": -28, "PBEsol": -26, "LDA": -28, "HSE06": -28, "methods_agree_on_the_sign": "yes"}}, "r²SCAN+rVV10_structure_of_the_wurtzite_phase": {"cell_A": [[9.394, 0.0, 0.0], [0.0, 10.848, 0.0], [0.0, 0.0, 10.002]], "fractional_positions": {"Al": "0.9995 0.0017 0.0001; 0.1649 0.2521 0.9998; 0.0024 0.1674 0.2503; 0.1655 0.4190 0.2500; 0.9967 0.9987 0.5000; 0.1649 0.2574 0.4999; 0.0008 0.1667 0.7491; 0.1666 0.4177 0.7499; 0.9995 0.4998 0.9998; 0.1663 0.7476 0.0006; 0.0030 0.6673 0.2500; 0.1610 0.9135 0.2448; 0.9971 0.4995 0.5001; 0.1618 0.7457 0.4994; 0.0010 0.6656 0.7505; 0.1651 0.9154 0.7564; 0.3324 0.0011 0.0021; 0.5007 0.2502 0.0002; 0.3307 0.1737 0.2458; 0.4994 0.4114 0.2496; 0.5016 0.2560 0.4995; 0.3326 0.1687 0.7560; 0.4983 0.4158 0.7506; 0.3331 0.4998 0.0000; 0.4948 0.7511 0.9950; 0.3291 0.6678 0.2499; 0.5006 0.9179 0.2440; 0.3337 0.5009 0.4989; 0.5035 0.7463 0.5072; 0.3317 0.6660 0.7495; 0.5011 0.9178 0.7567; 0.6684 0.0012 0.0000; 0.8343 0.2486 0.0000; 0.6667 0.1657 0.2493; 0.8346 0.4100 0.2492; 0.6708 0.9978 0.4989; 0.8334 0.2479 0.4998; 0.6664 0.1666 0.7492; 0.8351 0.4143 0.7510; 0.6672 0.4940 0.9954; 0.8387 0.7533 0.9956; 0.8385 0.9215 0.2497; 0.6694 0.4969 0.5079; 0.8355 0.7509 0.5069; 0.6677 0.6660 0.7517; 0.8338 0.9185 0.7502", "Er": "0.3335 0.0011 0.4926; 0.6667 0.6665 0.2465", "N": "0.0015 0.0047 0.1889; 0.1638 0.2543 0.1890; 0.0020 0.1664 0.4418; 0.1642 0.4220 0.4405; 0.0015 0.0000 0.6910; 0.1671 0.2510 0.6911; 0.0007 0.1670 0.9392; 0.1664 0.4177 0.9405; 0.9976 0.5004 0.1909; 0.1661 0.7472 0.1894; 0.9959 0.6636 0.4413; 0.1450 0.9045 0.4318; 0.9994 0.4995 0.6905; 0.1662 0.7503 0.6904; 0.0013 0.6651 0.9390; 0.1653 0.9152 0.9466; 0.3301 0.0037 0.1986; 0.5003 0.2472 0.1891; 0.3327 0.1919 0.4323; 0.5033 0.4211 0.4411; 0.3325 0.0005 0.7115; 0.4991 0.2495 0.6907; 0.3323 0.1686 0.9457; 0.4975 0.4155 0.9393; 0.3344 0.4999 0.1918; 0.4775 0.7592 0.1797; 0.3343 0.6681 0.4421; 0.5222 0.9026 0.4310; 0.3333 0.4999 0.6895; 0.4990 0.7512 0.6976; 0.3310 0.6649 0.9381; 0.5012 0.9190 0.9449; 0.6689 0.0002 0.1894; 0.8354 0.2453 0.1909; 0.6651 0.1657 0.4410; 0.8328 0.4138 0.4412; 0.6658 0.9998 0.6903; 0.8335 0.2485 0.6900; 0.6668 0.1673 0.9399; 0.8360 0.4142 0.9397; 0.6673 0.4770 0.1818; 0.8550 0.7624 0.1823; 0.6706 0.6628 0.4656; 0.8340 0.9159 0.4413; 0.6673 0.4971 0.6978; 0.8353 0.7513 0.6969; 0.6674 0.6661 0.9473; 0.8339 0.9196 0.9387"}}, "run_times": ["one phase's search with PET-MAD, and its r²SCAN+rVV10 relaxations in our DFT code (96 atoms): 144 s on 4 vCPUs (AMD EPYC).", "one phase's search with PET-MAD, and its r²SCAN+rVV10 relaxations in our DFT code (96 atoms): 148 s on 8 vCPUs (AMD EPYC).", "r²SCAN+rVV10 relaxations and responses to fields and strains, for 1 phase, in our DFT code (96 atoms): 820 s on 8 vCPUs (AMD EPYC).", "the phases relaxed again in r²SCAN, in our DFT code, with steps from PET-MAD (96 atoms): 52 s on 4 vCPUs (AMD EPYC).", "r²SCAN relaxations and responses to fields and strains, for 1 phase, in our DFT code (96 atoms): 578 s on 8 vCPUs (AMD EPYC).", "the phases relaxed again in PBEsol, in our DFT code, with steps from PET-MAD (96 atoms): 36 s on 4 vCPUs (AMD EPYC).", "PBEsol relaxations and responses to fields and strains, for 1 phase, in our DFT code (96 atoms): 486 s on 8 vCPUs (AMD EPYC).", "the phases relaxed again in LDA, in our DFT code, with steps from PET-MAD (96 atoms): 35 s on 4 vCPUs (AMD EPYC).", "LDA relaxations and responses to fields and strains, for 1 phase, in our DFT code (96 atoms): 286 s on 8 vCPUs (AMD EPYC).", "HSE06 relaxations and responses to fields and strains, for 1 phase, in our DFT code (96 atoms): 98 s on one H200."]}